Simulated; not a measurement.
{"formula": "CaMg2SbAs", "space_group": "P3m1", "property": "electronic permittivity and Born charges", "method": {"name": "HSE06 perturbation theory, with the ions held, on the structure from r²SCAN+rVV10", "program": "dft", "known_error": "In our tests of HSE06 on 19 crystals without moments, the electronic permittivity was typically 2% from the measured one, and at worst 35% too low."}, "notes": ["The indices and the reflectance, at normal incidence, hold well below the gap and above the vibrations, and the polarisability is by Clausius and Mossotti's relation. A single permittivity is a mean over directions, and the single index and the reflectance follow from the mean electronic permittivity. The principal indices are listed lowest first, and the birefringence is their spread.", "Tensors have x along a and y in the plane of a and b, and a Born tensor is that of the atom at its site's listed position, with a row for each direction of the field. An element's sites are numbered in the structure's order.", "The structure's stability wasn't tested in HSE06.", "The values leave out spin–orbit coupling.", "The remaining notes are on the crystal's structure and ground state.", "The gap in r²SCAN+rVV10 is typically 20 to 30% too narrow, by our tests.", "With spin–orbit coupling a gap in r²SCAN+rVV10 is usually too narrow, so it needn't be nearer the real one than the gap without."], "caution": "Some of these results are doubtful; see the notes after them.", "structure": {"cell": {"a": 4.494, "c": 7.31}, "sites": [["Ca", "1a", 0, 0, 0], ["Mg", "1b", "1/3", "2/3", 0.3447], ["Mg", "1c", "2/3", "1/3", 0.6075], ["Sb", "1b", "1/3", "2/3", 0.7442], ["As", "1c", "2/3", "1/3", 0.2387]], "relaxed_in": "r²SCAN+rVV10", "starting_structure": "a calculated one from the Open Quantum Materials Database"}, "values": {"electronic_permittivity": 8.4, "refractive_index": 2.9, "principal_refractive_indices": [2.876, 2.876, 2.943], "birefringence": 0.066, "reflectance_below_the_gap": 0.237, "electronic_polarisability_Å3_per_formula_unit": 21.7, "electronic_permittivity_tensor": [[8.27, 0, 0], [0, 8.27, 0], [0, 0, 8.66]], "born_charges_e": [{"site": "Ca", "mean": 2.42, "tensor": [[2.32, 0, 0], [0, 2.32, 0], [0, 0, 2.61]]}, {"site": "Mg1", "mean": 1.86, "tensor": [[1.85, 0, 0], [0, 1.85, 0], [0, 0, 1.88]]}, {"site": "Mg2", "mean": 1.68, "tensor": [[1.74, 0, 0], [0, 1.74, 0], [0, 0, 1.56]]}, {"site": "Sb", "mean": -2.9, "tensor": [[-2.85, 0, 0], [0, -2.85, 0], [0, 0, -2.99]]}, {"site": "As", "mean": -3.07}]}, "ground_state": {"method": "r²SCAN+rVV10", "program": "dft", "energy_above_hull_meV_per_atom": 24, "magnetic_order": "none"}, "notes_on_the_results": {"notes": ["Those differ slightly, which adds to the error of any difference between the runs, and can by itself fail a check.", "The field's first k-mesh was too coarse, so HSE06's response is from a finer one.", "Where the gap without exact exchange is narrow or closed, as it is here, HSE06's electronic permittivity can be far off."]}, "run_times": {"this_property": ["HSE06 single point (5 atoms, 36 k-points): 8 s on 16 vCPUs (AMD EPYC).", "HSE06 DFPT permittivity and Born charges with their ground state (5 atoms, 36 k-points): 2.3 min on 16 vCPUs (AMD EPYC).", "r²SCAN DFPT permittivity and Born charges with their ground state (5 atoms, 36 k-points): 27 s on 4 vCPUs (AMD EPYC).", "r²SCAN DFPT permittivity and Born charges with their ground state (5 atoms, 144 k-points, 405-point k-mesh for the density and further k-points of its own for the field's response): 63 s on 4 vCPUs (AMD EPYC).", "HSE06 DFPT permittivity and Born charges with their ground state (5 atoms, 196 k-points, further k-points of its own for the field's response): 79 s on 32 vCPUs (AMD EPYC).", "Together these used 87 vCPU-minutes."]}}